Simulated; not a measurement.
{"formula": "Nb2(PO4)3", "space_group": "Pbcn", "property": "Bader charges", "method": {"name": "r²SCAN, with Bader's analysis of the density", "program": "our DFT code", "known_error": "In our tests on over 100 crystals, our DFT code's and VASP's mean charges of an element differed by 0.01 e in the median, and by about 0.3 e at most, in perchlorates, where our DFT code's match a calculation with all the electrons."}, "notes": ["A Bader charge is not an oxidation state: in a salt it's usually smaller, and in an alloy it also counts how the atoms share the space.", "Our own script averages the atoms' charges, and gives any maximum of the density on a bond between two like atoms of a non-metal or metalloid to those atoms.", "Electrons between the atoms, as in an electride, count as an atom's unless the density has a maximum there.", "The remaining notes are on the crystal's structure and ground state.", "Without a U, r²SCAN can turn an insulating oxide or halide with moments into a metal.", "r²SCAN can give a metal moments that are too large, or that the real one lacks, and can choose the wrong order."], "caution": "The crystal's structure or ground state is in some doubt; see the notes after the results.", "values": {"mean_charges_e": {"Nb": 2.87, "P": 3.92, "O": -1.46}, "mean_basin_volumes_Å3": {"Nb": 9.5, "P": 2.8, "O": 16.6}}, "structure": {"cell": {"a": 12.115, "b": 8.802, "c": 8.875}, "sites": [["Nb", "8d", 0.1186, 0.2474, 0.0356], ["P", "4c", 0, 0.9702, 0.25], ["P", "8d", 0.1445, 0.3955, 0.3837], ["O", "8d", 0.0327, 0.3266, 0.4252], ["O", "8d", 0.0616, 0.1317, 0.8606], ["O", "8d", 0.0845, 0.0703, 0.169], ["O", "8d", 0.1434, 0.4335, 0.9076], ["O", "8d", 0.1716, 0.3615, 0.2189], ["O", "8d", 0.2324, 0.3236, 0.487]], "relaxed_in": "r²SCAN", "starting_structure": "a calculated one from the Materials Project"}, "ground_state": {"method": "r²SCAN", "program": "our DFT code", "energy_above_hull_meV_per_atom": 0, "magnetic_order": "ferromagnetic", "kind_of_order_is_decided_in_this_method": false}, "notes_on_the_results": {"notes": ["The basins leave out 4% of the cell, where the density is under 0.001 electrons per bohr³.", "The remaining notes are on the crystal's structure and ground state.", "The crystal's relaxation began in space group P2_1/c with 68 atoms in the primitive cell, and ended within 0.03 Å of the higher symmetry of space group Pbcn.", "The magnetic order is undecided, since the lowest states are too close to rank with confidence.", "The ground state's Fermi level lies about 0.3 eV above a gap of about 3.4 eV, with 4 electrons between them for every 68 atoms."]}, "run_times": {"this_property": ["Our DFT code, r²SCAN single point with Bader charges (68 atoms, 96 k-points, spin-polarised): 6.1 min on 16 vCPUs (Intel Xeon)."]}}